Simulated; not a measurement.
{"formula": "HfZrNi2Cu2In2", "space_group": "P-4m2", "property": "orbital make-up of the electronic states", "method": {"name": "r²SCAN, with Löwdin's projections of the states", "program": "our DFT code", "known_error": "In our tests on 61 crystals, our DFT code and VASP agreed within 0.05 eV on a centre and 1 point on a share nine times in ten, but another choice of orbitals often changes a share by 10 to 60% of itself, and typically moves a centre by 0.1 eV, or by 0.3 for an early metal's d and 0.7 for a metal's p."}, "notes": ["Our DFT code projects the states on free atoms' orbitals, made orthogonal by Löwdin's method, and our own script averages over energy, so counts and shares are approximate.", "A shell's centre is the mean energy of the middle 80% of its filled states, over all its element's atoms, and its marks are the means around their 10% and 90% points. Its count includes its share of the bonds, so a formally empty shell has one too.", "Energies are from the Fermi level, and states are counted down to −12 eV, or −17 for Hf 5d, Zr 4d, In 5s and In 5p. A shell may have gaps between its marks, so its centre is a mean and needn't be a level. Weight in a distant band can pull a mark far out, and the centre too.", "Densities of states are of both spins, and are converged to about 5%, except beside narrow peaks and in dips. Those at the Fermi level are averaged over about 0.1 eV, so beside a steep edge they take in its tail.", "The rest of the states lies in shells that aren't named, such as most elements' outer s, or in no orbital, as between the atoms. Most metals' empty p shells aren't projected on, so their neighbours' counts and shares take in part of that weight.", "These states are calculated without spin–orbit coupling, which would split Hf 5d and In 5p."], "structure": {"cell": {"a": 4.454, "c": 6.311}, "sites": [["Hf", "1a", 0, 0, 0], ["Zr", "1c", 0.5, 0.5, 0.5], ["Ni", "2g", 0, 0.5, 0.2458], ["Cu", "2g", 0, 0.5, 0.7544], ["In", "1b", 0.5, 0.5, 0], ["In", "1d", 0, 0, 0.5]], "relaxed_in": "r²SCAN", "starting_structure": "a calculated one from the Open Quantum Materials Database"}, "values": {"filled_shells": {"Hf 5d": {"electrons_per_atom": 3.3, "centre_eV": -2.56, "lower_mark_eV": -5.7, "upper_mark_eV": -0.4}, "Zr 4d": {"electrons_per_atom": 3.3, "centre_eV": -2.36, "lower_mark_eV": -5.4, "upper_mark_eV": -0.3}, "Ni 3d": {"electrons_per_atom": 8.9, "centre_eV": -1.79, "lower_mark_eV": -2.9, "upper_mark_eV": -0.8}, "Cu 3d": {"electrons_per_atom": 9.7, "centre_eV": -3.48, "lower_mark_eV": -4.2, "upper_mark_eV": -2.4}, "In 5s": {"electrons_per_atom": 1.1, "centre_eV": -6.75, "lower_mark_eV": -8.5, "upper_mark_eV": -3.0}, "In 5p": {"electrons_per_atom": 2.7, "centre_eV": -3.18, "lower_mark_eV": -5.9, "upper_mark_eV": -0.7}}, "states_at_the_fermi_level_per_eV_per_atom": 0.38, "mean_states_per_eV_per_atom_in_ranges_from_the_fermi_level": {"−1.5 to 0 eV": 0.7, "−0.3 to 0 eV": 0.6, "0 to 0.3 eV": 0.27, "0 to 1.5 eV": 0.3}, "shares_at_the_fermi_level_percent": {"Ni 3d": 26, "Zr 4d": 23, "Hf 5d": 21, "In 5p": 14, "Cu 3d": 8, "In 5s": 1, "the rest": 8}, "states_at_the_fermi_level_per_eV_per_atom_of_its_element": {"Hf 5d": 0.62, "Zr 4d": 0.69, "Ni 3d": 0.39, "Cu 3d": 0.12, "In 5s": 0.01, "In 5p": 0.21}}, "ground_state": {"method": "r²SCAN", "program": "our DFT code", "energy_above_hull_meV_per_atom": 9, "magnetic_order": "none"}, "notes_on_the_results": {"notes": ["Within 1.5 eV of the Fermi level the density of states, per eV and atom and averaged over about 0.1 eV, is highest (1.02) at the lower end of that range. Within 1.5 eV of the Fermi level it is lowest (0.20) at +0.35 eV."]}, "run_times": {"this_property": ["Our DFT code, r²SCAN single point with density of states (8 atoms, 384 k-points, 2,475-point k-mesh for the density of states): 28 s on 16 vCPUs (AMD EPYC)."]}}